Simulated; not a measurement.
{"pair": "In–Re", "atomic_numbers": [49, 75], "series": ["Short-range repulsion between In and another atom", "Short-range repulsion between Re and another atom"], "about": "The energy of two neutral atoms as they're pushed together, over that of the separate atoms in the same method. It sets how an ion scatters and slows in plasma etching, sputtering and implantation. Each value is that of the lowest electronic state found with the nuclei at rest. A real collision can be too fast to stay in that state, and can eject electrons, and in a solid the neighbours change the last few eV.", "method": "All-electron calculations in PySCF, spin-unrestricted, with scalar relativity (spin-free X2C), Gaussian nuclei, density fitting and no spin–orbit coupling. The basis is Dyall's uncontracted all-electron triple-zeta one, to which we added even-tempered diffuse functions, and d and f functions in its gaps. It has no counterpoise correction. Of the functionals, r²SCAN is the main one, and only ωB97M-V has a term for dispersion.", "search": "At each distance r²SCAN searched the spins and the numbers of filled σ, π, δ and φ orbitals, in the like double-zeta basis, with real orbitals and the symmetry C2v. It moved one electron at a time, tried the neighbouring distances' configurations and orbitals, and tried opposite spins on the two atoms. The other methods ranked up to twelve of its configurations within 2 eV of its lowest, in that basis. Its own lowest few and each of theirs were then run in the triple-zeta basis, where each method gives its lowest. They all start from r²SCAN's orbitals, so they can miss a state that it puts higher or lacks, as where Hartree–Fock would part the two spins further, or slide into another of the same symmetry. No solution's stability was tested, so one may be a saddle point, and too high. For each free atom, up to eight within 2 eV were run in every method. A d-block atom was also run from every high-spin filling of its s and d orbitals, and of their hybrids. Under about 100 eV, Hartree–Fock then made a like search of its own for the pair, and gives the lower of its two results. MP2 and CCSD(T) weren't run on that search's states.", "correlated_methods": "CCSD(T) is unrestricted MP2 in the triple-zeta basis, plus the difference between CCSD(T) and MP2 in the double-zeta one, without its highest empty orbitals. For the pair it's the lowest over the configurations that are lowest in r²SCAN, ωB97M-V or MP2. A run with an amplitude over 0.6 has broken down, and isn't counted, for the pair or for an atom. CCSD(T) also needs the same Hartree–Fock determinant in both bases. So under 100 eV it isn't given where a jump in the difference between their MP2 correlation energies suggests otherwise, as at about 0.2% of points. MP2 and CCSD(T) correlate the outer 20 of the 124 electrons, and are given only at distances where a gap still lies between those and the rest. In MP2 tests of four heavy pairs that freeze shallow shells, that raised the repulsion by up to 4% at 20 to 110 eV, and by up to 16% at a few eV.", "formulas": "ZBL, Kr–C and Molière aren't calculations of this pair. They're the general screened Coulomb formulas that simulators of sputtering and implantation use, with the last two on Firsov's screening length, as in SDTrimSP's manual (Mutzke et al., report IPP 2019-02).", "numerical_checks": "A sample of 89 pairs was searched again, about twice as widely. Atoms with open d shells are the hardest to search, and there is one such atom in 39 of those pairs, and two in 14. Of the sample's 1845 distances, the second search was over 0.05 eV lower at 5 (at worst by 0.08 eV, for Mg–La at 2.2 Å, or 4% of its energy of 2.11 eV), and the first at 4 (at worst by 0.12 eV, for Br–Zr at 2 Å, or 7.1% of its energy of -1.67 eV). At 24 test geometries of 12 pairs, a much finer grid, exact integrals on the same density, and dropping fewer nearly dependent functions each moved r²SCAN's repulsion by at most 0.004 eV, and at most 0.7%.", "lab_check": "This sort of pair hasn't been checked against measurements, which we have only for pairs of noble gases. Pairs of noble gases missed our check against 26 curves of 14 pairs, which were fitted to the scattering of fast beams between 1954 and 1974, and mostly come from one review (Leonas, Sov. Phys. Usp. 15, 266 (1973)). At the middles of those curves, from 0.4 to 78 eV, r²SCAN's closest approach is off by a mean 5.4% (the mark was 5%, the signed mean is +3.7% and the worst 13%), CCSD(T)'s by 5.4% and the ZBL formula's by 9.7%. In its changes between pairs, of a mean 0.61 Å, r²SCAN is off by 21% (the mark was a third), with the right sign in 219 of the 222 over 0.1 Å.", "doubts": ["All the methods lack spin–orbit coupling, which is strong in Re. In rough tests of six pairs with W, Pt, Pb or Bi (smeared r²SCAN without spin, in the double-zeta basis), it raised the repulsion by 8 to 48% at 2 to 5 eV, and moved it by up to 5% near 35 eV, and by at most 0.6% over 200 eV. So the last few eV are probably too low, and the free atom's spin needn't be the real one's."], "free_atoms_in_r²SCAN": {"In": {"spin": 1, "highest_filled_level_eV": -3.06}, "Re": {"spin": 5, "highest_filled_level_eV": -4.91}}, "energies_eV": [{"distance_Å": 0.4, "r²SCAN": 8130.4, "LDA": 8109.4, "PBE0": 8125.2, "ωB97M-V": 8130.2, "Hartree–Fock": 8139.4, "ZBL": 8921.1, "Kr–C": 7805.0, "Molière": 9437.6}, {"distance_Å": 0.45, "r²SCAN": 5616.2, "LDA": 5600.2, "PBE0": 5612.7, "ωB97M-V": 5616.5, "Hartree–Fock": 5622.7, "ZBL": 6287.4, "Kr–C": 5433.1, "Molière": 6826.3}, {"distance_Å": 0.5, "r²SCAN": 3996.7, "LDA": 3983.4, "PBE0": 3994.1, "ωB97M-V": 3997.4, "Hartree–Fock": 4002.6, "ZBL": 4533.2, "Kr–C": 3868.0, "Molière": 5012.1}, {"distance_Å": 0.6, "r²SCAN": 2178.5, "LDA": 2168.5, "PBE0": 2177.2, "ωB97M-V": 2179.8, "Hartree–Fock": 2185.8, "ZBL": 2484.1, "Kr–C": 2067.4, "Molière": 2790.0}, {"distance_Å": 0.7, "r²SCAN": 1248.0, "LDA": 1240.0, "PBE0": 1247.3, "ωB97M-V": 1249.4, "Hartree–Fock": 1256.0, "ZBL": 1435.1, "Kr–C": 1165.2, "Molière": 1600.4}, {"distance_Å": 0.8, "r²SCAN": 731.4, "LDA": 725.3, "PBE0": 731.2, "ωB97M-V": 732.8, "Hartree–Fock": 738.4, "ZBL": 862.5, "Kr–C": 681.9, "Molière": 937.7}, {"distance_Å": 0.9, "r²SCAN": 443.1, "LDA": 438.3, "PBE0": 443.1, "ωB97M-V": 444.2, "Hartree–Fock": 448.8, "ZBL": 535.1, "Kr–C": 410.0, "Molière": 558.2}, {"distance_Å": 1.0, "r²SCAN": 278.1, "LDA": 274.0, "PBE0": 278.1, "ωB97M-V": 279.0, "Hartree–Fock": 283.3, "MP2": 281.6, "CCSD(T)": 282.0, "ZBL": 340.9, "Kr–C": 251.4, "Molière": 336.5}, {"distance_Å": 1.1, "r²SCAN": 179.4, "LDA": 175.6, "PBE0": 179.4, "ωB97M-V": 180.2, "Hartree–Fock": 184.7, "MP2": 182.2, "CCSD(T)": 182.7, "ZBL": 222.4, "Kr–C": 156.4, "Molière": 204.9}, {"distance_Å": 1.2, "r²SCAN": 117.6, "LDA": 114.1, "PBE0": 117.7, "ωB97M-V": 118.4, "Hartree–Fock": 123.4, "MP2": 119.3, "CCSD(T)": 120.3, "ZBL": 148.1, "Kr–C": 98.44, "Molière": 125.8}, {"distance_Å": 1.3, "r²SCAN": 77.89, "LDA": 74.52, "PBE0": 78.0, "ωB97M-V": 78.52, "Hartree–Fock": 83.74, "MP2": 78.71, "CCSD(T)": 79.81, "ZBL": 100.6, "Kr–C": 62.49, "Molière": 77.77}, {"distance_Å": 1.4, "r²SCAN": 51.41, "LDA": 48.91, "PBE0": 51.91, "ωB97M-V": 52.57, "Hartree–Fock": 57.07, "MP2": 52.37, "CCSD(T)": 53.46, "ZBL": 69.49, "Kr–C": 39.95, "Molière": 48.37}, {"distance_Å": 1.5, "r²SCAN": 34.0, "LDA": 31.81, "PBE0": 34.54, "ωB97M-V": 35.16, "Hartree–Fock": 39.44, "MP2": 35.4, "CCSD(T)": 35.8, "ZBL": 48.77, "Kr–C": 25.69, "Molière": 30.24}, {"distance_Å": 1.6, "r²SCAN": 22.42, "LDA": 20.35, "PBE0": 22.92, "ωB97M-V": 23.4, "Hartree–Fock": 26.69, "MP2": 23.31, "CCSD(T)": 23.81, "ZBL": 34.71, "Kr–C": 16.6, "Molière": 18.99}, {"distance_Å": 1.8, "r²SCAN": 8.616, "LDA": 7.462, "PBE0": 9.171, "ωB97M-V": 9.9, "Hartree–Fock": 12.28, "MP2": 9.888, "CCSD(T)": 9.971, "ZBL": 18.22, "Kr–C": 7.016, "Molière": 7.571}, {"distance_Å": 2.0, "r²SCAN": 2.439, "LDA": 1.523, "PBE0": 2.968, "ωB97M-V": 3.712, "Hartree–Fock": 5.661, "MP2": 3.815, "CCSD(T)": 3.651, "ZBL": 9.941, "Kr–C": 3.003, "Molière": 3.057}, {"distance_Å": 2.2, "r²SCAN": -0.099, "LDA": -0.841, "PBE0": 0.405, "ωB97M-V": 1.122, "Hartree–Fock": 2.659, "MP2": 1.385, "CCSD(T)": 1.031, "ZBL": 5.581, "Kr–C": 1.299, "Molière": 1.247}, {"distance_Å": 2.4, "r²SCAN": -0.998, "LDA": -1.764, "PBE0": -0.666, "ωB97M-V": -0.206, "Hartree–Fock": 1.174, "MP2": 0.071, "CCSD(T)": -0.184, "ZBL": 3.202, "Kr–C": 0.566, "Molière": 0.513}], "closest_approach": {"about": "The turning point of a head-on collision with that energy in the centre-of-mass frame, by interpolating each method's energies.", "values": [{"energy_eV": 1, "distance_Å": {"r²SCAN": 2.089, "LDA": 2.031, "PBE0": 2.136, "ωB97M-V": 2.212, "MP2": 2.237, "CCSD(T)": 2.203, "ZBL": 2.837, "Kr–C": 2.263, "Molière": 2.249}, "formulas'_errors_in_%_of_r²SCAN's_distance": {"ZBL": 35.8, "Kr–C": 8.3, "Molière": 7.7}, "of_the_methods_but_Hartree–Fock": {"spread_in_%_of_r²SCAN's_distance": 9.9, "against_ZBL": "all stop the atoms closer together"}}, {"energy_eV": 3, "distance_Å": {"r²SCAN": 1.972, "LDA": 1.931, "PBE0": 1.998, "ωB97M-V": 2.042, "Hartree–Fock": 2.169, "MP2": 2.053, "CCSD(T)": 2.037, "ZBL": 2.424, "Kr–C": 2.0, "Molière": 2.004}, "formulas'_errors_in_%_of_r²SCAN's_distance": {"ZBL": 22.9, "Kr–C": 1.4, "Molière": 1.6}, "of_the_methods_but_Hartree–Fock": {"spread_in_%_of_r²SCAN's_distance": 6.2, "against_ZBL": "all stop the atoms closer together"}}, {"energy_eV": 10, "distance_Å": {"r²SCAN": 1.771, "LDA": 1.746, "PBE0": 1.782, "ωB97M-V": 1.798, "Hartree–Fock": 1.853, "MP2": 1.797, "CCSD(T)": 1.799, "ZBL": 1.998, "Kr–C": 1.717, "Molière": 1.739}, "formulas'_errors_in_%_of_r²SCAN's_distance": {"ZBL": 12.8, "Kr–C": -3.0, "Molière": -1.8}, "of_the_methods_but_Hartree–Fock": {"spread_in_%_of_r²SCAN's_distance": 3.0, "against_ZBL": "all stop the atoms closer together"}}, {"energy_eV": 30, "distance_Å": {"r²SCAN": 1.531, "LDA": 1.513, "PBE0": 1.535, "ωB97M-V": 1.539, "Hartree–Fock": 1.57, "MP2": 1.54, "CCSD(T)": 1.544, "ZBL": 1.644, "Kr–C": 1.465, "Molière": 1.502}, "formulas'_errors_in_%_of_r²SCAN's_distance": {"ZBL": 7.4, "Kr–C": -4.3, "Molière": -1.9}, "of_the_methods_but_Hartree–Fock": {"spread_in_%_of_r²SCAN's_distance": 2.0, "against_ZBL": "all stop the atoms closer together"}}, {"energy_eV": 100, "distance_Å": {"r²SCAN": 1.239, "LDA": 1.231, "PBE0": 1.239, "ωB97M-V": 1.241, "Hartree–Fock": 1.254, "MP2": 1.242, "CCSD(T)": 1.245, "ZBL": 1.302, "Kr–C": 1.197, "Molière": 1.248}, "formulas'_errors_in_%_of_r²SCAN's_distance": {"ZBL": 5.0, "Kr–C": -3.4, "Molière": 0.7}, "of_the_methods_but_Hartree–Fock": {"spread_in_%_of_r²SCAN's_distance": 1.1, "against_ZBL": "all stop the atoms closer together"}}, {"energy_eV": 300, "distance_Å": {"r²SCAN": 0.983, "LDA": 0.98, "PBE0": 0.983, "ωB97M-V": 0.984, "Hartree–Fock": 0.987, "ZBL": 1.029, "Kr–C": 0.963, "Molière": 1.023}, "formulas'_errors_in_%_of_r²SCAN's_distance": {"ZBL": 4.7, "Kr–C": -2.0, "Molière": 4.0}, "of_the_methods_but_Hartree–Fock": {"spread_in_%_of_r²SCAN's_distance": 0.4, "against_ZBL": "all stop the atoms closer together"}}, {"energy_eV": 1000, "distance_Å": {"r²SCAN": 0.741, "LDA": 0.74, "PBE0": 0.741, "ωB97M-V": 0.741, "Hartree–Fock": 0.742, "ZBL": 0.77, "Kr–C": 0.728, "Molière": 0.788}, "formulas'_errors_in_%_of_r²SCAN's_distance": {"ZBL": 4.0, "Kr–C": -1.7, "Molière": 6.3}, "of_the_methods_but_Hartree–Fock": {"spread_in_%_of_r²SCAN's_distance": 0.2, "against_ZBL": "all stop the atoms closer together"}}, {"energy_eV": 3000, "distance_Å": {"r²SCAN": 0.546, "LDA": 0.545, "PBE0": 0.546, "ωB97M-V": 0.546, "Hartree–Fock": 0.546, "ZBL": 0.568, "Kr–C": 0.539, "Molière": 0.587}, "formulas'_errors_in_%_of_r²SCAN's_distance": {"ZBL": 4.0, "Kr–C": -1.2, "Molière": 7.6}, "of_the_methods_but_Hartree–Fock": {"spread_in_%_of_r²SCAN's_distance": 0.1, "against_ZBL": "all stop the atoms closer together"}}]}, "momentum_transfer_cross_section": {"about": "The classical scattering integral of 1 − cos θ over the impact area, at that energy in the centre-of-mass frame, by our own quadrature. A calculated curve counts only where it's positive, so the pair's attraction is left out. The nuclear stopping is the energy that the moving atom loses to one at rest, integrated over the impact area, and so is that area times half its loss in a head-on collision. It's for the elements' mean masses, and leaves out electronic stopping.", "values": [{"energy_eV": 100, "area_Å²": {"r²SCAN": 5.54, "LDA": 5.45, "PBE0": 5.54, "ωB97M-V": 5.55, "MP2": 5.55, "CCSD(T)": 5.59, "ZBL": 6.1, "Kr–C": 5.07, "Molière": 5.45}, "formulas'_errors_in_%_of_r²SCAN's_area": {"ZBL": 10.2, "Kr–C": -8.4, "Molière": -1.7}, "nuclear_stopping": {"In on Re": {"energy_in_the_laboratory_eV": 162, "eV_Å²": {"r²SCAN": 423.0, "ZBL": 466.0}}, "Re on In": {"energy_in_the_laboratory_eV": 262, "eV_Å²": {"r²SCAN": 686.0, "ZBL": 755.0}}}}, {"energy_eV": 300, "area_Å²": {"r²SCAN": 3.57, "LDA": 3.54, "PBE0": 3.56, "ωB97M-V": 3.57, "ZBL": 3.88, "Kr–C": 3.37, "Molière": 3.75}, "formulas'_errors_in_%_of_r²SCAN's_area": {"ZBL": 8.9, "Kr–C": -5.4, "Molière": 5.1}, "nuclear_stopping": {"In on Re": {"energy_in_the_laboratory_eV": 485, "eV_Å²": {"r²SCAN": 816.0, "ZBL": 889.0}}, "Re on In": {"energy_in_the_laboratory_eV": 787, "eV_Å²": {"r²SCAN": 1320.0, "ZBL": 1440.0}}}}, {"energy_eV": 1000, "area_Å²": {"r²SCAN": 2.06, "LDA": 2.05, "PBE0": 2.06, "ωB97M-V": 2.06, "ZBL": 2.24, "Kr–C": 1.99, "Molière": 2.3}, "formulas'_errors_in_%_of_r²SCAN's_area": {"ZBL": 8.5, "Kr–C": -3.3, "Molière": 11.8}, "nuclear_stopping": {"In on Re": {"energy_in_the_laboratory_eV": 1617, "eV_Å²": {"r²SCAN": 1570.0, "ZBL": 1710.0}}, "Re on In": {"energy_in_the_laboratory_eV": 2622, "eV_Å²": {"r²SCAN": 2550.0, "ZBL": 2770.0}}}}, {"energy_eV": 3000, "area_Å²": {"r²SCAN": 1.17, "LDA": 1.16, "PBE0": 1.17, "ωB97M-V": 1.17, "ZBL": 1.26, "Kr–C": 1.13, "Molière": 1.34}, "formulas'_errors_in_%_of_r²SCAN's_area": {"ZBL": 7.8, "Kr–C": -2.9, "Molière": 15.0}, "nuclear_stopping": {"In on Re": {"energy_in_the_laboratory_eV": 4850, "eV_Å²": {"r²SCAN": 2670.0, "ZBL": 2880.0}}, "Re on In": {"energy_in_the_laboratory_eV": 7865, "eV_Å²": {"r²SCAN": 4330.0, "ZBL": 4670.0}}}}]}, "electronic_states": {"about": "In r²SCAN. The screening is the energy as a share of the bare nuclei's repulsion. The spin is the excess of electrons with one spin over those with the other, or 2S. Where S² is well over S(S + 1), the determinant mixes several spin states, and its spin needn't be the true ground state's. Other methods' spins are given where their lowest configuration's differs. A dipole is positive if the second atom's end is. The next configuration's energy is over the lowest's, and is given only where one that was run lies within 1 eV. It has to differ in its numbers of σ, π, δ or φ electrons, or of doubly filled orbitals.", "values": [{"distance_Å": 0.4, "screening": 0.0615, "electrons": "43 σ, 51 π, 24 δ, 6 φ", "spin": 4, "S²": 6.01, "highest_filled_level_eV": -4.4, "dipole_D": 0.38, "next_configuration_eV": 0.02, "starts_tried": 26}, {"distance_Å": 0.45, "screening": 0.0478, "electrons": "43 σ, 52 π, 24 δ, 5 φ", "spin": 2, "S²": 2.01, "highest_filled_level_eV": -4.86, "dipole_D": 2.33, "next_configuration_eV": 0.45, "starts_tried": 16}, {"distance_Å": 0.5, "screening": 0.0378, "electrons": "44 σ, 52 π, 24 δ, 4 φ", "spin": 0, "S²": 0.85, "highest_filled_level_eV": -5.3, "dipole_D": 1.38, "starts_tried": 13}, {"distance_Å": 0.6, "screening": 0.0247, "electrons": "44 σ, 52 π, 24 δ, 4 φ", "spin": 0, "S²": 0.65, "highest_filled_level_eV": -5.94, "dipole_D": 2.08, "next_configuration_eV": 0.36, "starts_tried": 9}, {"distance_Å": 0.7, "screening": 0.0165, "electrons": "44 σ, 52 π, 24 δ, 4 φ", "spin": 0, "S²": 0.0, "highest_filled_level_eV": -5.5, "dipole_D": 4.27, "spin_in_other_methods": {"Hartree–Fock": 2}, "next_configuration_eV": 0.52, "starts_tried": 8}, {"distance_Å": 0.8, "screening": 0.0111, "electrons": "44 σ, 52 π, 24 δ, 4 φ", "spin": 0, "S²": 0.0, "highest_filled_level_eV": -5.16, "dipole_D": 4.52, "spin_in_other_methods": {"Hartree–Fock": 2}, "next_configuration_eV": 0.3, "starts_tried": 15}, {"distance_Å": 0.9, "screening": 0.00754, "electrons": "45 σ, 51 π, 24 δ, 4 φ", "spin": 2, "S²": 2.01, "highest_filled_level_eV": -5.31, "dipole_D": 1.53, "spin_in_other_methods": {"LDA": 0, "PBE0": 0, "ωB97M-V": 0}, "next_configuration_eV": 0.02, "starts_tried": 16}, {"distance_Å": 1.0, "screening": 0.00525, "electrons": "45 σ, 51 π, 24 δ, 4 φ", "spin": 2, "S²": 2.01, "highest_filled_level_eV": -5.21, "dipole_D": 2.04, "next_configuration_eV": 0.3, "starts_tried": 18}, {"distance_Å": 1.1, "screening": 0.00373, "electrons": "45 σ, 51 π, 24 δ, 4 φ", "spin": 2, "S²": 2.01, "highest_filled_level_eV": -5.06, "dipole_D": 2.26, "spin_in_other_methods": {"MP2": 0}, "next_configuration_eV": 0.32, "starts_tried": 17}, {"distance_Å": 1.2, "screening": 0.00267, "electrons": "45 σ, 51 π, 24 δ, 4 φ", "spin": 2, "S²": 2.01, "highest_filled_level_eV": -5.05, "dipole_D": 1.92, "spin_in_other_methods": {"LDA": 0, "ωB97M-V": 0, "MP2": 0, "CCSD(T)": 0}, "next_configuration_eV": 0.11, "starts_tried": 18}, {"distance_Å": 1.3, "screening": 0.00191, "electrons": "44 σ, 52 π, 24 δ, 4 φ", "spin": 0, "S²": 0.0, "highest_filled_level_eV": -4.61, "dipole_D": 3.62, "spin_in_other_methods": {"Hartree–Fock": 2}, "next_configuration_eV": 0.08, "starts_tried": 21}, {"distance_Å": 1.4, "screening": 0.00136, "electrons": "45 σ, 52 π, 23 δ, 4 φ", "spin": 2, "S²": 2.07, "highest_filled_level_eV": -5.12, "dipole_D": 2.08, "spin_in_other_methods": {"MP2": 0, "CCSD(T)": 0}, "next_configuration_eV": 0.65, "starts_tried": 18}, {"distance_Å": 1.5, "screening": 0.000964, "electrons": "45 σ, 52 π, 23 δ, 4 φ", "spin": 2, "S²": 2.04, "highest_filled_level_eV": -4.34, "dipole_D": 1.64, "spin_in_other_methods": {"Hartree–Fock": 4}, "next_configuration_eV": 0.47, "starts_tried": 20}, {"distance_Å": 1.6, "screening": 0.000678, "electrons": "46 σ, 52 π, 22 δ, 4 φ", "spin": 2, "S²": 2.53, "highest_filled_level_eV": -4.37, "dipole_D": 0.13, "spin_in_other_methods": {"Hartree–Fock": 4}, "next_configuration_eV": 0.13, "starts_tried": 22}, {"distance_Å": 1.8, "screening": 0.000293, "electrons": "46 σ, 52 π, 22 δ, 4 φ", "spin": 4, "S²": 6.11, "highest_filled_level_eV": -4.52, "dipole_D": 0.66, "starts_tried": 20}, {"distance_Å": 2.0, "screening": 9.22e-05, "electrons": "46 σ, 52 π, 22 δ, 4 φ", "spin": 4, "S²": 6.16, "highest_filled_level_eV": -4.62, "dipole_D": 0.68, "starts_tried": 20}, {"distance_Å": 2.2, "screening": -4.1e-06, "electrons": "46 σ, 52 π, 22 δ, 4 φ", "spin": 4, "S²": 6.26, "highest_filled_level_eV": -4.27, "dipole_D": 0.59, "next_configuration_eV": 0.45, "starts_tried": 23}, {"distance_Å": 2.4, "screening": -4.52e-05, "electrons": "47 σ, 51 π, 22 δ, 4 φ", "spin": 4, "S²": 6.11, "highest_filled_level_eV": -4.34, "dipole_D": 0.59, "next_configuration_eV": 0.08, "starts_tried": 21}]}, "convergence_with_the_basis": [{"distance_Å": 0.5, "r²SCAN_eV": {"double_zeta": 4033.3, "triple_zeta": 3996.7, "quadruple_zeta": 3985.4}, "triple_over_quadruple_in_%": 0.3}, {"distance_Å": 1.0, "r²SCAN_eV": {"double_zeta": 284.3, "triple_zeta": 278.1, "quadruple_zeta": 276.1}, "triple_over_quadruple_in_%": 0.7}, {"distance_Å": 1.5, "r²SCAN_eV": {"double_zeta": 34.73, "triple_zeta": 34.0, "quadruple_zeta": 33.75}, "triple_over_quadruple_in_%": 0.7}, {"distance_Å": 2.0, "r²SCAN_eV": {"double_zeta": 2.508, "triple_zeta": 2.439, "quadruple_zeta": 2.403}, "triple_over_quadruple_in_%": 1.5}], "against_VASP": {"about": "How close VASP's PAW files can come. These are other runs than those above: r²SCAN without spin and with Fermi smearing of 0.3 eV, for the pair and its atoms, so that both codes treat spin and occupations alike. The values are free energies. VASP had its PBE-made files, a cubic box of 11 Å and the stated cutoff. Its error is against PySCF with all electrons, and includes those of its frozen cores, its overlapping spheres, its cutoff and its box, and that of PySCF's basis. The box's reached 3.5% in tests with Cs, at 3 eV. VASP's error is given as a percentage only where the all-electron repulsion is over 3 eV. A null is a run that didn't converge or finish, as VASP's may not where its spheres overlap far.", "values": [{"distance_Å": 1.1, "all_electrons_eV": 176.3, "VASP_eV": {"In and Re at 400 eV": 35.44, "In_d and Re_pv at 400 eV": 119.3, "In_sv_GW and Re_sv_GW at 900 eV": 194.6}, "error_in_%": {"In and Re at 400 eV": -79.9, "In_d and Re_pv at 400 eV": -32.4, "In_sv_GW and Re_sv_GW at 900 eV": 10.4}}, {"distance_Å": 1.2, "all_electrons_eV": 114.5, "VASP_eV": {"In and Re at 400 eV": 27.39, "In_d and Re_pv at 400 eV": 80.62, "In_sv_GW and Re_sv_GW at 900 eV": 122.4}, "error_in_%": {"In and Re at 400 eV": -76.1, "In_d and Re_pv at 400 eV": -29.6, "In_sv_GW and Re_sv_GW at 900 eV": 6.9}}, {"distance_Å": 1.3, "all_electrons_eV": 74.76, "VASP_eV": {"In and Re at 400 eV": 21.14, "In_d and Re_pv at 400 eV": 55.36, "In_sv_GW and Re_sv_GW at 900 eV": 77.75}, "error_in_%": {"In and Re at 400 eV": -71.7, "In_d and Re_pv at 400 eV": -25.9, "In_sv_GW and Re_sv_GW at 900 eV": 4.0}}, {"distance_Å": 1.4, "all_electrons_eV": 48.74, "VASP_eV": {"In and Re at 400 eV": 16.09, "In_d and Re_pv at 400 eV": 38.19, "In_sv_GW and Re_sv_GW at 900 eV": 49.81}, "error_in_%": {"In and Re at 400 eV": -67.0, "In_d and Re_pv at 400 eV": -21.6, "In_sv_GW and Re_sv_GW at 900 eV": 2.2}}, {"distance_Å": 1.5, "all_electrons_eV": 31.53, "VASP_eV": {"In and Re at 400 eV": 11.94, "In_d and Re_pv at 400 eV": 26.17, "In_sv_GW and Re_sv_GW at 900 eV": 31.95}, "error_in_%": {"In and Re at 400 eV": -62.1, "In_d and Re_pv at 400 eV": -17.0, "In_sv_GW and Re_sv_GW at 900 eV": 1.3}}, {"distance_Å": 1.6, "all_electrons_eV": 20.04, "VASP_eV": {"In and Re at 400 eV": 8.54, "In_d and Re_pv at 400 eV": 17.61, "In_sv_GW and Re_sv_GW at 900 eV": 20.25}, "error_in_%": {"In and Re at 400 eV": -57.4, "In_d and Re_pv at 400 eV": -12.1, "In_sv_GW and Re_sv_GW at 900 eV": 1.1}}, {"distance_Å": 1.8, "all_electrons_eV": 7.087, "VASP_eV": {"In and Re at 400 eV": 3.471, "In_d and Re_pv at 400 eV": 6.832, "In_sv_GW and Re_sv_GW at 900 eV": 7.141}, "error_in_%": {"In and Re at 400 eV": -51.0, "In_d and Re_pv at 400 eV": -3.6, "In_sv_GW and Re_sv_GW at 900 eV": 0.8}}, {"distance_Å": 2.0, "all_electrons_eV": 1.187, "VASP_eV": {"In and Re at 400 eV": 0.207, "In_d and Re_pv at 400 eV": 1.226, "In_sv_GW and Re_sv_GW at 900 eV": 1.184}}, {"distance_Å": 2.2, "all_electrons_eV": -1.366, "VASP_eV": {"In and Re at 400 eV": -1.611, "In_d and Re_pv at 400 eV": -1.344, "In_sv_GW and Re_sv_GW at 900 eV": -1.374}}, {"distance_Å": 2.4, "all_electrons_eV": -2.333, "VASP_eV": {"In and Re at 400 eV": -2.396, "In_d and Re_pv at 400 eV": -2.322, "In_sv_GW and Re_sv_GW at 900 eV": -2.334}}]}, "run_times": ["a free atom's levels in PySCF, in r²SCAN and then Hartree–Fock, to choose its frozen core, 2 runs (1 atoms): 3 to 19 s each on 16 vCPUs (AMD EPYC).", "all-electron runs of a free atom in PySCF: a search of its configurations in r²SCAN, and then LDA, PBE0, ωB97M-V, Hartree–Fock, MP2 and CCSD(T), 2 runs (1 atoms): 30 to 161 s each on 16 vCPUs (AMD EPYC).", "all-electron runs of the pair at each distance in PySCF: a search of its configurations in r²SCAN, and then LDA, PBE0, ωB97M-V, Hartree–Fock, MP2 and CCSD(T) (2 atoms): 7,784 s on 32 vCPUs (Intel Xeon).", "a search of the pair's configurations, in all-electron Hartree–Fock in PySCF (2 atoms): 5,034 s on 32 vCPUs (AMD EPYC).", "all-electron runs of a free atom in PySCF, from each high-spin filling of its s and d orbitals: r²SCAN, LDA, PBE0, ωB97M-V, Hartree–Fock, MP2 and CCSD(T) (1 atoms): 150 s on 16 vCPUs (AMD EPYC).", "all-electron r²SCAN single points without spin in PySCF, of the pair and its atoms (2 atoms): 413 s on 16 vCPUs (Intel Xeon)."]}